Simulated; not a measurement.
{"formula": "Sr3Al4O9", "space_group": "P-1", "property": "vacancy", "of": {"defect": "Al vacancy", "site": ["Al", "2i", 0.4335, 0.8121, 0.9189], "charge": 0}, "method": {"name": "r²SCAN supercell, relaxed in a fixed cell", "program": "dft", "known_error": "In 25 pure metals the vacancy's energy was 0.3 eV from the measured one on average and up to 1.1 eV off, and five vacancies other than O's in compounds with a gap were 0.2 to 1.1 eV too low; no alloy or metallic compound was checked, and of magnetic compounds only two oxides, whose O vacancies were 0.3 and 0.9 eV too high."}, "notes": ["It is in a supercell of 96 atoms that repeats every 11.6 Å.", "In the compound the chemical potential of Al is at most its element's, and wherever it is lower, the vacancy costs less by as much.", "Only the neutral defect was calculated, though in a crystal with a gap a charged one may cost less.", "An element's sites are numbered in the order in which the structure lists them.", "The remaining notes are on the crystal's structure and ground state.", "The gap in r²SCAN is typically 20 to 30% too narrow, by our tests."], "caution": "Some of these results are doubtful; see the notes after them.", "values": {"formation_energy_with_its_atom_put_in_its_element_eV": 11.4, "the_same_with_no_atom_moved_eV": 13.08, "element_as": "fcc Al (space group Fm-3m)", "change_of_net_moment_muB": 1.0}, "structure": {"cell": {"a": 6.631, "b": 7.902, "c": 9.542, "alpha": 84.87, "beta": 73.1, "gamma": 73.84}, "sites": [["Sr", "2i", 0.0526, 0.0564, 0.1901], ["Sr", "2i", 0.1812, 0.5686, 0.1693], ["Sr", "2i", 0.3081, 0.2129, 0.4568], ["Al", "2i", 0.2556, 0.7386, 0.4395], ["Al", "2i", 0.3306, 0.5546, 0.7354], ["Al", "2i", 0.3986, 0.1757, 0.8008], ["Al", "2i", 0.4335, 0.8121, 0.9189], ["O", "2i", 0.0265, 0.8097, 0.3748], ["O", "2i", 0.2056, 0.7211, 0.6301], ["O", "2i", 0.2137, 0.3771, 0.7786], ["O", "2i", 0.2586, 0.0194, 0.8881], ["O", "2i", 0.297, 0.6557, 0.901], ["O", "2i", 0.3024, 0.2384, 0.1959], ["O", "2i", 0.3904, 0.5237, 0.3621], ["O", "2i", 0.4152, 0.8036, 0.1064], ["O", "2i", 0.4347, 0.8818, 0.3816]], "relaxed_in": "r²SCAN", "starting_structure": "a guess, made by putting other elements into another crystal's structure, and relaxing or resizing it with learned potentials"}, "ground_state": {"method": "r²SCAN", "program": "dft", "energy_above_hull_meV_per_atom": 0, "magnetic_order": "none"}, "notes_on_the_results": {"notes": ["Of the sites that DFT relaxed, the cheapest is Al4.", "Relaxing moves the nearest atoms: 4 O by between 0.31 Å inwards and 0.71 Å outwards. That counts only the distance from the site, and the whole move is up to 1.14 Å. The distances that shorten by 0.4 Å or more, to under 3.6 Å, are 1 O–Sr from 3.03 to 2.57 Å, 1 O–O from 2.94 to 1.33 Å, 1 O–Sr from 3.26 to 2.84 Å, 1 O–Sr from 3.84 to 2.94 Å, 2 O–Sr from 3.92 to 3.45 Å, 1 Al–O from 3.69 to 2.64 Å and 4 more, which may include new bonds.", "The crystal's gap in r²SCAN is 4.53 eV, and the vacancy leaves 2.0 electrons in it, about 0.3 eV above the valence band, and 2.0 electrons in it, about 0.7 eV above the valence band, and 1.0 empty states in it, about 1.1 eV above the valence band. Further filled levels lie up to about 0.3 eV above the valence band.", "Many real oxides, nitrides and halides trap a hole on one or two anions beside a cation's vacancy, and a functional without exact exchange tends to spread it. So such a vacancy's empty levels may lie much deeper in the gap, and nothing here shows that it is a shallow acceptor.", "A learned potential (PET-OMat) gave DFT its first guesses. It also pushed the atoms around this vacancy to look for other minima, and the lowest that it reached in that way led DFT to the form that counts. Such a search can miss a still lower one. Eight further starting structures for DFT, on two of the sites, had a new bond between two of the vacancy's anions. Those gave no clearly lower form. Also relaxed: Al1 from a pushed guess, 0.10 eV higher (its largest move is O's 2.32 Å, its shortest new contact is O–O at 1.36 Å and its highest filled level lies about 0.6 eV above the valence band); Al4 from a starting structure with bonded anions, 0.29 eV higher (its largest move is O's 1.09 Å, its shortest new contact is O–O at 1.45 Å and its highest filled level lies about 0.7 eV above the valence band); Al1 from a starting structure with bonded anions, 0.52 eV higher (its largest move is O's 1.62 Å, its shortest new contact is O–O at 1.39 Å and its highest filled level lies about 0.6 eV above the valence band); Al1 from a starting structure with bonded anions, 0.77 eV higher; Al1 from a starting structure with bonded anions, 0.95 eV higher; Al4 from the undistorted crystal, 0.99 eV higher; Al3 from a pushed guess, 1.02 eV higher; Al1 from the undistorted crystal, 1.28 eV higher; Al4 from a starting structure with bonded anions, 1.41 eV higher; Al4 from a starting structure with bonded anions, 1.58 eV higher; Al4 from a starting structure with bonded anions, 1.73 eV higher; Al1 from a starting structure with bonded anions, 1.73 eV higher; and 1 more. A further site was relaxed only with that potential, which can't rule out Al2."]}, "run_times": {"this_property": ["The learned potential PET-OMat, relaxations of a supercell with a vacancy (95 atoms, 4 defect positions): 3.5 min on 16 vCPUs (AMD EPYC).", "r²SCAN relaxation in a fixed cell, 29 runs (8 k-points): from 52 s (96 atoms, 6 steps) to 4.0 min (95 atoms, spin-polarised, 8 steps) on 16 vCPUs, summing to 66 min.", "r²SCAN single point, 31 runs: from 6 s (32 atoms, 24 k-points) to 2.3 min (95 atoms, 18 k-points, spin-polarised) on 16 vCPUs (AMD EPYC), summing to 38 min.", "Together these used 29 vCPU-hours.", "Its runs, timed or not, include those on the perfect crystal, but not any shared ones behind its element's energy."]}}